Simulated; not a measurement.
{"formula": "Ca3Al2Si3O12", "space_group": "Ia-3d", "property": "point defect", "of": {"defect": "Ti on Al's site"}, "method": {"name": "HSE06 supercell at one k-point, with the atoms held where r²SCAN left them after a search in PBEsol, and corrected for its size", "program": "VASP 6.6.1, with our DFT code for the band gap and the permittivities, and pydefect 0.10.1 for the correction", "known_error": "Twelve levels of V to Ni in five semiconductors, none an oxide or halide, lay 0.2 eV too near the valence band on average and up to 0.75."}, "notes": ["VASP then ran HSE06 on four of the defect's structures and on the perfect cell, with the atoms held. Those are the states that were stable in r²SCAN or might become so, with any other spin that lay lowest in PBEsol but that neither of the two could hold, and the hybrid hasn't tested any other charge. The valence-band top is the perfect cell's highest level, moved by r²SCAN's step from its k-point to the true top, and the gap of 7.1 eV is HSE06's by our DFT code.", "Where Ti has a partly filled d or f shell, its levels are less sure, since its structures and spins come from semilocal functionals, and a hybrid too can misplace such a shell.", "Each charge's spin was chosen at a k-point that splits degenerate levels, and in PBEsol unless another came close there, so a higher one may be the true one. Only the nearest neighbours are listed, so longer bonds may be left out.", "The remaining notes are on the crystal's structure and ground state.", "The gap in r²SCAN is typically 20 to 30% too narrow, by our tests."], "caution": "Some of these results are doubtful; see the notes after them.", "structure": {"cell": {"a": 11.846}, "sites": [["Ca", "24c", 0.125, 0, 0.25], ["Al", "16a", 0, 0, 0], ["Si", "24d", 0.375, 0, 0.25], ["O", "96h", 0.0383, 0.0451, 0.6512]], "relaxed_in": "r²SCAN", "starting_structure": "a measured one from the Crystallography Open Database"}, "values": {"host_band_gap_eV": 7.07, "stable_charges": [1, 0, -1], "transition_levels": [{"charges": "+1/0", "above_valence_band_eV": 3.6, "below_conduction_band_eV": 3.46}, {"charges": "0/-1", "above_valence_band_eV": 6.12, "below_conduction_band_eV": 0.95}]}, "ground_state": {"method": "r²SCAN", "program": "our DFT code", "energy_above_hull_meV_per_atom": 0, "magnetic_order": "none"}, "notes_on_the_results": {"notes": ["Charges from +1 to −3 were calculated, in a supercell of 80 atoms whose images lie 10.3 Å apart. There, at one mean-value k-point, away from Γ, VASP relaxed 19 defect structures with PBEsol, and then, with r²SCAN, the best at each charge that the defect held. A relaxation stops, often at its first step in the second functional, once it is predicted to gain under 4 meV more in the first or 8 meV in the second, and that gain is counted. One that runs out of steps may have up to 50 meV left. The size correction (after Kumagai and Oba) uses a static permittivity of 8.6.", "As the Fermi level rises through the gap, the defect's charge goes from +1 to 0, then −1. (+1/0) lies 3.60 eV above the valence-band top and 3.46 eV below the conduction-band bottom. (0/−1) lies 6.12 eV above the valence-band top and 0.95 eV below the conduction-band bottom.", "Counting from the valence-band top, the study from r²SCAN's energies, in the same gap, has (+1/0) at 4.06 eV; (0/−1) at 6.16 eV.", "At a charge of +1, it has 6 O at 1.96 Å, where Al had 6 O at 1.92 Å. At a charge of 0, with one unpaired electron and 98% of the atoms' spin on one Ti, it has 6 O at 2.03 Å, where Al had 6 O at 1.92 Å. At a charge of −1, with two unpaired electrons and 95% of the atoms' spin on one Ti, it has 6 O at 2.09 to 2.12 Å, where Al had 6 O at 1.92 Å.", "HSE06 often makes so wide a gap too narrow, by a few tenths of an eV or, in the widest, by over 2 eV, so levels may lie further from one edge or both than is given, and one just inside the true gap may be missed."]}, "run_times": {"this_property": ["Our DFT code, r²SCAN single point (80 atoms, 3×3×3 k-mesh): 8 s on 16 vCPUs (AMD EPYC).", "Our DFT code, HSE06 single point (80 atoms, 2×2×2 k-mesh): 2.9 min on 16 vCPUs (AMD EPYC).", "Our DFT code, r²SCAN single point with band energies (80 atoms, 3×3×3 k-mesh, bands at 4 k-points): 12 s on 16 vCPUs (AMD EPYC).", "Our DFT code, r²SCAN DFPT Γ-point phonons, permittivity and Born charges with their ground state (80 atoms, 3×3×3 k-mesh, further k-points of its own for the field's response): 9.0 min on 16 vCPUs (Intel Xeon).", "pydefect, finite-size charge corrections, 26 runs: 2 to 3 s each on 4 vCPUs, summing to 63 s.", "Its runs, timed or not, include those on the perfect crystal, and the semilocal search for the defect's structures."]}}